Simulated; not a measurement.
{"formula": "K3Rh(C2O4)2Cl2·4H2O", "space_group": "C2/m", "property": "Seebeck coefficient against doping and temperature", "of": {"carriers": "electrons"}, "method": {"name": "Boltzmann equation at a constant relaxation time, on r²SCAN's bands with spin–orbit coupling", "program": "The DFT code and BoltzTraP2 26.3.1", "known_error": "In our only tests with gaps over 1 eV in r²SCAN, on three oxides and TiCoSb, whose gaps reach 2.2 eV, it fell short of all 14 measured coefficients, typically by a third."}, "notes": ["BoltzTraP2 interpolated the bands from 39 k-points that symmetry leaves distinct, and misses further points near the edges by about 1 meV.", "Each mass is that of one parabolic band with as many electrons and the same conductivity or Seebeck coefficient.", "While one sign of carrier conducts, the coefficient depends on how the relaxation time changes with energy, and not on its length. The second set of values has scattering in proportion to the density of states, which in doped crystals missed measurements by more, nearly always falling short, and sometimes had the wrong sign.", "The highest power factor is sought among the dopings of 10¹⁷ to 10²¹ per cm³ that give the coefficient the carriers' own sign, and leave the Fermi level within 0.5 eV of the gap.", "Doping only moves the Fermi level in the static crystal's bands, which is crude at 10²¹ per cm³. Phonon drag and polarons are left out, and whether the crystal can be so doped or so heated isn't calculated.", "The remaining notes are on the crystal's structure and ground state.", "In our tests on compounds of Rh, Ir, Pd, Pt or Au with oxygen or a halogen, the gap in r²SCAN was typically 30 to 50% narrower than HSE06's, which may itself be too wide."], "caution": "Some of these results are doubtful; see the notes after them.", "structure": {"cell": {"a": 11.627, "b": 11.736, "c": 6.251, "beta": 116.91}, "sites": [["K", "2a", 0, 0, 0], ["K", "4h", 0, 0.2673, 0.5], ["Rh", "2b", 0, 0.5, 0], ["H", "8j", 0.131, 0.2454, 0.0864], ["H", "8j", 0.2127, 0.1586, 0.0316], ["C", "8j", 0.2307, 0.434, 0.392], ["O", "8j", 0.1281, 0.1934, 0.9629], ["O", "8j", 0.1234, 0.387, 0.2414], ["O", "8j", 0.1735, 0.1182, 0.4692], ["Cl", "4i", 0.364, 0, 0.1868]], "relaxed_in": "r²SCAN", "starting_structure": "a calculated one from the Materials Project"}, "values": {"net_doping_per_cm3": [1e+18, 1e+19, 1e+20, 1e+21], "seebeck_coefficient_microvolt_per_K": {"300 K": [-733, -535, -335, -123], "600 K": [-744, -546, -346, -132], "900 K": [-744, -546, -346, -131]}, "seebeck_coefficient_with_scattering_by_density_of_states_microvolt_per_K": {"300 K": [-761, -562, -362, -146], "600 K": [-758, -559, -359, -142], "900 K": [-752, -553, -353, -137]}, "seebeck_coefficient_by_axis_microvolt_per_K": {"best conducting": {"300 K": [-734, -535, -335, -123], "600 K": [-744, -546, -346, -132], "900 K": [-744, -546, -346, -131]}, "second": {"300 K": [-679, -480, -280, -64], "600 K": [-704, -506, -306, -93], "900 K": [-717, -519, -320, -108]}, "third": {"300 K": [-703, -504, -304, -93], "600 K": [-724, -526, -326, -115], "900 K": [-733, -535, -336, -125]}}, "conductivity_over_relaxation_time_1e18_per_ohm_m_s": {"300 K": [0.0033, 0.033, 0.33, 3.1], "600 K": [0.0027, 0.027, 0.27, 2.4], "900 K": [0.0021, 0.021, 0.21, 1.9]}, "conductivity_over_relaxation_time_by_axis_1e18_per_ohm_m_s": {"best conducting": {"300 K": [0.0098, 0.098, 0.98, 9.3], "600 K": [0.008, 0.08, 0.8, 7.2], "900 K": [0.0064, 0.064, 0.63, 5.6]}, "second": {"300 K": [5e-05, 0.0005, 0.0048, 0.032], "600 K": [2.7e-05, 0.00027, 0.0027, 0.02], "900 K": [1.9e-05, 0.00019, 0.0018, 0.014]}, "third": {"300 K": [2.1e-05, 0.00021, 0.0021, 0.017], "600 K": [1.4e-05, 0.00014, 0.0014, 0.011], "900 K": [1e-05, 0.0001, 0.001, 0.0085]}}, "fermi_level_above_the_conduction_band_bottom_eV": {"300 K": [-0.18, -0.12, -0.06, 0.01], "600 K": [-0.39, -0.27, -0.15, -0.01], "900 K": [-0.6, -0.42, -0.24, -0.04]}, "conductivity_mass_in_electron_masses": {"300 K": [8.5, 8.5, 8.6, 9.0], "600 K": [10, 10, 11, 12], "900 K": [13, 13, 13, 15]}, "seebeck_mass_in_electron_masses": {"300 K": [6.4, 6.4, 6.2, 4.7], "600 K": [3.5, 3.5, 3.4, 2.6], "900 K": [2.3, 2.3, 2.3, 1.7]}, "highest_power_factor_over_relaxation_time_1e10_W_per_m_K2_s": {"300 K": 5.8, "600 K": 5.2, "900 K": 4.0}, "doping_at_that_power_factor_per_cm3": {"300 K": 5e+20, "600 K": 5e+20, "900 K": 5e+20}, "seebeck_coefficient_at_that_power_factor_microvolt_per_K": {"300 K": -194, "600 K": -200, "900 K": -204}, "gap_of_these_bands_eV": 2.42}, "ground_state": {"method": "r²SCAN", "program": "dft", "energy_above_hull_meV_per_atom": 53, "magnetic_order": "none"}, "notes_on_the_results": {"notes": ["The electrons are so heavy that they may hop rather than move in bands, which the calculation assumes.", "The bands have a gap of 2.42 eV, against a gap of 2.46 eV without spin–orbit coupling.", "Within 0.3 eV of their bottom, the conduction bands have minima at the zone-boundary point k = (0.5, 0.5, −0.5) (one valley). Here k is in the reciprocal axes of the conventional cell. Valleys with a barrier of under 15 meV between them count as one.", "The values without an axis are for grains of all orientations side by side. In so low a symmetry the axes are the conductivity's principal ones, which are found anew at each doping and temperature. It can conduct under 5% as well along the second and along the third as it does at best, so the coefficient there is of little use."]}, "run_times": {"this_property": ["r²SCAN+SOC single point with band energies, 2 runs (30 atoms, 24 k-points): 18 s (bands at 39 k-points) and 21 s (bands at 36 k-points) on 16 vCPUs (AMD EPYC).", "BoltzTraP2, band interpolation and Boltzmann transport (30 atoms, 9 bands, 39 irreducible k-points): 3 s on 4 vCPUs (Intel Xeon).", "BoltzTraP2, band interpolation and search for valleys (30 atoms, 9 bands, 39 irreducible k-points): 2 s on 4 vCPUs (Intel Xeon).", "Together these used 11 vCPU-minutes."]}}